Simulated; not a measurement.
{"formula": "CaMgCdCl6", "space_group": "P-31c", "property": "effective masses", "method": {"name": "r²SCAN+rVV10 without spin–orbit coupling or phonons, as the bare bands' conductivity masses, averaged over each edge's carriers at 300 K", "program": "The DFT code and BoltzTraP2 26.3.1", "known_error": "We have no test on bands as narrow as its holes', whose masses depend strongly on the functional, and whose real carriers often hop as small polarons, while in our tests the electrons' masses of 12 semiconductors were 8% off HSE06's."}, "notes": ["A carrier's mass is the harmonic mean over directions.", "The distance to the next band is the least at one k-point, among the states within 0.1 eV of the edge.", "The remaining notes are on the crystal's structure and ground state.", "The gap of a halide in r²SCAN+rVV10 is typically 25 to 35% too narrow, by our tests."], "values": {"electron_mass_mₑ": 0.56, "electron_masses_by_direction_mₑ": {"in the ab plane": 0.55, "along c": 0.6}, "electron_density_of_states_mass_mₑ": 0.54, "effective_density_of_conduction_states_at_300_K_per_cm3": 9.9e+18, "conduction_bottom_at": "Γ", "distance_to_the_next_conduction_band_eV": 0.43, "hole_mass_mₑ": 6.8, "hole_masses_by_direction_mₑ": {"in the ab plane": 12, "along c": 3.8}, "hole_density_of_states_mass_mₑ": 11, "effective_density_of_valence_states_at_300_K_per_cm3": 9.1e+20, "valence_top_at": "Γ", "distance_to_the_next_valence_band_eV": 0.0}, "structure": {"cell": {"a": 6.501, "c": 11.916}, "sites": [["Ca", "2b", 0, 0, 0], ["Mg", "2c", "1/3", "2/3", 0.25], ["Cd", "2d", "2/3", "1/3", 0.25], ["Cl", "12i", 0.0143, 0.3564, 0.1293]], "relaxed_in": "r²SCAN+rVV10", "starting_structure": "a calculated one from the Alexandria database"}, "ground_state": {"method": "r²SCAN+rVV10", "program": "dft", "energy_above_hull_meV_per_atom": 12, "magnetic_order": "none"}, "run_times": {"this_property": ["r²SCAN+rVV10 single point with band energies, 5 runs (18 atoms, 32 k-points): from 8 s (bands at 24 k-points) to 37 s (bands at 320 k-points) on 16 vCPUs, summing to 1.8 min.", "BoltzTraP2, band interpolation and Boltzmann transport (18 atoms, 13 bands, 351 irreducible k-points): 6 s on 4 vCPUs (AMD EPYC).", "Together these used 29 vCPU-minutes."]}}